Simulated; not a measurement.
{"formula": "CuAlGeS4", "space_group": "I-4", "property": "surface energy and band edges", "of": {"face": "(0 0 1)", "terminations": ["half a plane of Ge, with 2 S at 1.22 Å beneath it as cut", "half a plane of Ge, with 2 S at 1.22 Å beneath it as cut"]}, "method": {"name": "r²SCAN on a slab, with HSE06 for the band edges that are marked so", "program": "dft", "known_error": "In our tests on ten faces, ionisation energies were on average 0.4 eV off in HSE06 and 0.8 in r²SCAN, and up to 1.1 and 1.7 too low (MgO), and seven faces' affinities 0.3 and 0.4 eV off on average, and up to 0.9 and 1.2; the surface energy is untested."}, "notes": ["The band edges are the crystal's own, and leave out the face's states in the gap, which either side may hold.", "The cut leaves half of one plane on each side, and a face that ends in a whole plane can have very different values.", "The cut breaks 7.0 Ge–S (2.23 Å) bonds per nm², for the two new faces together.", "The slab's two sides end in the same planes, but their atoms may lie differently, so its energy and stress are their means, and any pair of numbers has one for each.", "The slab is bare and stoichiometric. A learned potential (PET-OMat) chose its cut and starting positions, from which r²SCAN relaxed it, with its middle held. A reconstruction may have been missed.", "The remaining notes are on the crystal's structure and ground state.", "r²SCAN puts Cu's and Ag's filled d levels too high, so such a compound's gap is typically 0.6 to 1.1 eV too narrow, and can close."], "caution": "Some of these results are doubtful; see the notes after them.", "values": {"mean_surface_energy_J_per_m2": 0.69, "ionisation_energy_eV": [5.71, 5.71], "electron_affinity_eV": [3.65, 3.65], "ionisation_energy_hse06_eV": [6.23, 6.24], "electron_affinity_hse06_eV": [3.26, 3.27], "filled_surface_states_above_valence_top_eV": 0.21, "empty_surface_states_below_conduction_bottom_eV": 0.42, "mean_tensile_surface_stress_averaged_over_directions_N_per_m": 1.1, "outer_atoms_move_out_from_slab_middle_A": [{"Ge": -0.3}, {"Ge": -0.33}]}, "structure": {"cell": {"a": 5.338, "c": 10.031}, "sites": [["Cu", "2a", 0, 0, 0], ["Al", "2b", 0, 0, 0.5], ["Ge", "2c", 0, 0.5, 0.25], ["S", "8g", 0.2452, 0.2498, 0.3719]], "relaxed_in": "r²SCAN", "starting_structure": "a calculated one, made by putting other elements into a structure from the Materials Project or the Crystallography Open Database and relaxing it with the learned potential PET-OMat", "slab": {"atoms": 56, "thickness_A": 20.1, "surface_cell": {"a": 5.34, "b": 10.68, "gamma": 90.0}}}, "ground_state": {"method": "r²SCAN", "program": "dft", "energy_above_hull_meV_per_atom": 0, "magnetic_order": "none"}, "notes_on_the_results": {"notes": ["Relaxing forms new S–S bonds of 2.17 Å.", "It moves Ge atoms by up to 1.1 Å, so the values are of a face that has rearranged, and may no longer end as it was cut.", "Another cut of this face gives 0.73 J/m², as the mean of its two sides."]}, "run_times": {"this_property": ["The learned potential PET-OMat, first guess at the structure, which DFT may not use (7 atoms): 11 s on 4 vCPUs (AMD EPYC).", "The learned potential PET-OMat, screening and relaxations of candidate slabs, 5 runs (at most 128 atoms): from 42 s (1 face) to 5.0 min (13 faces) on 16 vCPUs, summing to 9.0 min.", "r²SCAN single point, 23 runs: from 14 s (28 atoms, 16 k-points, cell with vacuum) to 2.9 min (56 atoms, 66 k-points, cell with vacuum) on 16 vCPUs (AMD EPYC), summing to 18 min.", "r²SCAN single point, 9 runs: from 9 s (7 atoms, 80 k-points) to 39 s (28 atoms, 16 k-points, cell with vacuum) on 4 vCPUs (AMD EPYC), summing to 2.6 min.", "r²SCAN relaxation in a fixed cell, 6 runs (cell with vacuum): from 13 s (28 atoms, 9 k-points, 5 steps) to 68 s (84 atoms, 6 k-points, 5 steps) on 16 vCPUs (AMD EPYC), summing to 3.5 min.", "r²SCAN single point with band energies, 3 runs (cell with vacuum): from 44 s (28 atoms, 16 k-points, bands at 38 k-points) to 1.7 min (84 atoms, 6 k-points, bands at 14 k-points) on 16 vCPUs (AMD EPYC), summing to 3.5 min.", "r²SCAN single point with band energies, 2 runs (7 atoms, bands at 1 k-point): 7 s (75 k-points) and 7 s (4×4×4 k-mesh) on 4 vCPUs (AMD EPYC).", "HSE06 single point with band energies (7 atoms, 75 k-points, bands at 5 k-points): 15 s on 16 vCPUs (AMD EPYC).", "HSE06 single point, 3 runs (cell with vacuum): from 34 s (21 atoms, 9 k-points) to 97 s (56 atoms, 4 k-points) on 16 vCPUs (AMD EPYC), summing to 3.7 min.", "Together these used 10 vCPU-hours.", "These runs were for 7 cuts of its faces together."]}}